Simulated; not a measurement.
{"formula": "Zr2CoAs", "space_group": "P2_1/m", "property": "electric field gradients and quadrupole couplings", "method": {"name": "r²SCAN", "program": "dft", "known_error": "In our tests on 74 crystals, none a known magnet or with a U, 83 quadrupole couplings lay typically 10% from the measured ones, but small ones can be far off, and in four salts with nearly degenerate d orbitals Fe's Mössbauer splittings were mostly 1.6 to 3 times too large."}, "notes": ["The gradients are for atoms at rest. Vzz is the tensor's principal value of largest size. A coupling is the size of eQVzz/h, for the isotope's tabulated quadrupole moment Q (Stone, IAEA, INDC(NDS)-0833, 2021). A site's number counts its element's sites in the structure's order.", "The gradients are those of the magnetic state, whose order, uneven filling of the orbitals or slight distortion can give a site a gradient or an asymmetry that the structure's symmetry forbids. Where it makes a site's atoms differ, the largest is given. An NQR line leaves out the hyperfine field of that order, which would split it.", "The remaining notes are on the crystal's structure and ground state.", "r²SCAN puts the magnetic metals Cr, Fe and Co too low in energy beside many of their compounds, so one that has been made can seem unstable, most of all where that element is among its competing phases.", "r²SCAN can give a metal moments that are too large, or that the real one lacks, and can choose the wrong order."], "caution": "Some of these results are doubtful; see the notes after them.", "values": {"sites": {"Zr1": {"Vzz_1e21_V_per_m2": 2.86, "asymmetry": 0.37, "isotope": "91Zr", "quadrupole_coupling_size_MHz": 12.2, "highest_NQR_line_MHz": 3.56}, "Zr2": {"Vzz_1e21_V_per_m2": -3.98, "asymmetry": 0.33, "isotope": "91Zr", "quadrupole_coupling_size_MHz": 16.9, "highest_NQR_line_MHz": 4.98}, "Co": {"Vzz_1e21_V_per_m2": 2.64, "asymmetry": 0.73, "isotope": "59Co", "quadrupole_coupling_size_MHz": 26.8, "highest_NQR_line_MHz": 5.43}, "As": {"Vzz_1e21_V_per_m2": 0.95, "asymmetry": 0.5, "Vzz_axis": "at 54° to its shortest bond (to Co)", "isotope": "75As", "quadrupole_coupling_size_MHz": 7.17, "highest_NQR_line_MHz": 3.73}}}, "structure": {"cell": {"a": 5.346, "b": 3.709, "c": 7.59, "beta": 109.58}, "sites": [["Zr", "2e", 0.1948, 0.25, 0.415], ["Zr", "2e", 0.7332, 0.25, 0.9397], ["Co", "2e", 0.1271, 0.25, 0.7906], ["As", "2e", 0.6313, 0.25, 0.2902]], "relaxed_in": "r²SCAN", "starting_structure": "a calculated one, made by putting other elements into a structure from the Materials Project or the Crystallography Open Database and relaxing it with the learned potential PET-OMat"}, "ground_state": {"method": "r²SCAN", "program": "dft", "energy_above_hull_meV_per_atom": 22, "magnetic_order": "antiferromagnetic"}, "notes_on_the_results": {"notes": ["By Löwdin's projections, As's p orbital along the axis of Vzz holds 1.32 electrons, and the two across it 1.32 each on average. These counts move charge from anions to cations, so they compare only between sites with like neighbours, and to about 0.03 electron. In our tests an imbalance of under 0.2 electron followed the gradient poorly.", "At Zr1, Zr2 and Co, a coarser mesh of k-points may change the gradient by up to a quarter, or by 0.04 × 10²¹ V/m² where it is small."]}, "run_times": {"this_property": ["r²SCAN single point with electric field gradients, 2 runs (16 atoms, spin-polarised): 1.8 min (336 k-points) and 4.5 min (720 k-points) on 16 vCPUs (AMD EPYC).", "r²SCAN single point (16 atoms, 336 k-points, spin-polarised): 2.2 min on 16 vCPUs (AMD EPYC).", "Together these used 2.3 vCPU-hours."]}}